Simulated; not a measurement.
{"formula": "BaRh2O6", "space_group": "P-31m", "property": "electronic permittivity and Born charges", "method": {"name": "HSE06 perturbation theory, with the ions held, on the structure from r²SCAN, in its magnetic order", "program": "dft", "known_error": "In our tests of HSE06 on 15 magnetic insulators, beside four in which it gave no value or didn't finish, the electronic permittivity was typically 6% from the measured one, and no crystal's mean error was much over 10%, except in two compounds of Eu, whose values were 20 and 51% too high, but no tested crystal had a moment on a 4d or 5d metal."}, "notes": ["HSE06, or a U, can also open a gap in a crystal that is really a metal, and an insulator's response then doesn't apply to it.", "The indices and the reflectance, at normal incidence, hold well below the gap and above the vibrations, and the polarisability is by Clausius and Mossotti's relation. A single permittivity is a mean over directions, and the single index and the reflectance follow from the mean electronic permittivity. The principal indices are listed lowest first, and the birefringence is their spread.", "Tensors have x along a and y in the plane of a and b, and a Born tensor is that of the atom at its site's listed position, with a row for each direction of the field.", "The structure's stability wasn't tested in HSE06.", "The remaining notes are on the crystal's structure and ground state.", "Without a U, r²SCAN can turn an insulating oxide or halide with moments into a metal.", "r²SCAN can give a metal moments that are too large, or that the real one lacks, and can choose the wrong order."], "caution": "Some of these results are doubtful; see the notes after them.", "values": {"electronic_permittivity": 9.78, "refractive_index": 3.13, "principal_refractive_indices": [1.956, 3.571, 3.571], "birefringence": 1.615, "reflectance_below_the_gap": 0.266, "electronic_polarisability_Å3_per_formula_unit": 23.6, "electronic_permittivity_tensor": [[12.8, 0, 0], [0, 12.8, 0], [0, 0, 3.83]], "born_charges_e": [{"site": "Ba", "mean": 2.93, "tensor": [[2.45, 0, 0], [0, 2.45, 0], [0, 0, 3.87]]}, {"site": "Rh", "mean": 5.94, "tensor": [[7.95, 0, 0], [0, 7.95, 0], [0, 0, 1.92]]}, {"site": "O", "mean": -2.47, "tensor": [[-1.01, 0, -0.24], [0, -5.1, 0], [-0.61, 0, -1.29]]}]}, "structure": {"cell": {"a": 5.231, "c": 5.592}, "sites": [["Ba", "1a", 0, 0, 0], ["Rh", "2d", "1/3", "2/3", 0.5], ["O", "6k", 0.3961, 0, 0.3056]], "relaxed_in": "r²SCAN", "starting_structure": "a calculated one from the Alexandria database"}, "ground_state": {"method": "r²SCAN", "program": "dft", "energy_above_hull_meV_per_atom": 38, "magnetic_order": "antiferromagnetic"}, "notes_on_the_results": {"notes": ["The crystal has no gap in r²SCAN, and a separate run found one of 1.43 eV in HSE06.", "Where the gap without exact exchange is narrow or closed, as it is here, HSE06's electronic permittivity can be far off.", "The remaining notes are on the crystal's structure and ground state.", "Against the structure on which the magnetic orders were first compared, the lowest one's relaxation shifts atoms by up to 0.07 Å.", "The ground state leaves out spin–orbit coupling, which is strong on Rh, and can change or remove the moments, and with them the order and any gap."]}, "run_times": {"this_property": ["HSE06 single point (18 atoms, 48 k-points, spin-polarised): 36 s on 16 vCPUs (Intel Xeon).", "HSE06 DFPT permittivity and Born charges with their ground state (18 atoms, 48 k-points, further k-points of its own for the field's response, spin-polarised): 6.8 min on 32 vCPUs (Intel Xeon).", "Together these used 3.8 vCPU-hours."]}}